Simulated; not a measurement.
{"formula": "V2Mo5Cr", "space_group": "Pbam", "property": "plasma frequency and Fermi velocity", "method": {"name": "r²SCAN", "program": "The DFT code and BoltzTraP2 26.3.1", "known_error": "In our tests on 28 metals, its plasma frequencies missed the measured ones by 13% in the median and were mostly too high, most of all in the magnets Fe and FeSn, at 1.7 and 2.6 times the measured."}, "notes": ["BoltzTraP2 interpolated the bands from 13298 irreducible k-points. The sums over the Fermi surface are at 300 K, without spin–orbit coupling. The plasma frequency is Drude's, unscreened. All electrons are taken to have one mean free path λ, which isn't calculated. Correlations that make electrons heavier are left out.", "These are the figures of the magnetic order that is given, and can change much with that order.", "The remaining notes are on the crystal's structure and ground state.", "r²SCAN puts the magnetic metals Cr, Fe and Co too low in energy beside many of their compounds, so one that has been made can seem unstable, most of all where that element is among its competing phases.", "r²SCAN can give a metal moments that are too large, or that the real one lacks, and can choose the wrong order."], "values": {"plasma_frequency_eV": 5.65, "rms_fermi_velocity_1e5_m_per_s": 6.43, "resistivity_times_mean_free_path_1e-16_ohm_m2": 10.7, "lowest_plasma_frequency_eV": 4.91, "highest_plasma_frequency_eV": 6.08, "resistivity_times_mean_free_path_along_best_axis_1e-16_ohm_m2": 9.37, "resistivity_times_mean_free_path_along_worst_axis_1e-16_ohm_m2": 13.5}, "structure": {"cell": {"a": 6.149, "b": 12.307, "c": 3.086}, "sites": [["V", "4g", 0.2482, 0.1243, 0], ["Mo", "2b", 0, 0, 0.5], ["Mo", "4g", 0.2428, 0.3773, 0], ["Mo", "4h", 0.0048, 0.7485, 0.5], ["Cr", "2d", 0, 0.5, 0.5]], "relaxed_in": "r²SCAN", "starting_structure": "a calculated one from the Alexandria database"}, "ground_state": {"method": "r²SCAN", "program": "dft", "energy_above_hull_meV_per_atom": 71, "magnetic_order": "antiferromagnetic"}, "notes_on_the_results": {"notes": ["The plasma frequency is 6.08 eV along a, 5.90 along c and 4.91 along b, with a root mean square of 5.65. On their own k-mesh, these sums have 0.43 states per eV and atom at the Fermi level.", "The resistivity times λ is 9.37 × 10⁻¹⁶ Ω m² along a, 9.90 along c and 13.5 along b, with a harmonic mean of 10.7."]}, "run_times": {"this_property": ["r²SCAN single point with band energies, 59 runs (16 atoms, 360 k-points, spin-polarised): from 45 s (bands at 359 k-points) to 3.4 min (bands at 403 k-points) on 16 vCPUs, summing to 1.8 h.", "BoltzTraP2, band interpolation and Boltzmann transport, 4 runs (16 atoms): from 8 s (26 bands, 95 irreducible k-points) to 22 s (28 bands, 1,793 irreducible k-points) on 4 vCPUs (AMD EPYC), summing to 50 s.", "BoltzTraP2, band interpolation and Boltzmann transport, 2 runs (16 atoms, 28 bands): 83 s (4,860 irreducible k-points) and 11 min (13,298 irreducible k-points) on 32 vCPUs (AMD EPYC).", "Together these used 35 vCPU-hours."]}}